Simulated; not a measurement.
{"formula": "ScHf2Ru3", "space_group": "P4/mmm", "property": "Mössbauer parameters", "of": {"nucleus": "99Ru"}, "method": {"name": "r²SCAN", "program": "dft", "known_error": "In our tests its isomer shifts missed 11 measured ones by 0.06 mm/s on average, of a range of 1.9."}, "notes": ["The parameters are for atoms at rest. Velocities are for the γ ray of 89.4 keV. The coupling is eQVzz, for the excited level's tabulated quadrupole moment Q of +231 mb (Stone, IAEA, INDC(NDS)-0833, 2021). A site's number counts its element's sites in the structure's order.", "The isomer shift is against Ru metal, from the density at the nucleus by a straight line that is fitted to the measured shifts of 11 sites. Four of those are complex ions, which we calculated in salts of our own choice. We haven't compared this nucleus's calculated couplings with measured ones.", "Spin–orbit coupling is left out, which can move the gradients at and beside Hf. In our tests it moved some heavy elements' by next to nothing, and Bi's in Bi₂Se₃ by over half."], "values": {"sites": {"Ru1": {"isomer_shift_mm_per_s": -0.1, "quadrupole_coupling_mm_per_s": -0.07, "Vzz_1e21_V_per_m2": -0.96, "asymmetry": 0, "Vzz_axis": "along c"}, "Ru2": {"isomer_shift_mm_per_s": -0.1, "quadrupole_coupling_mm_per_s": null}}, "mean_isomer_shift_mm_per_s": -0.1}, "structure": {"cell": {"a": 3.219, "c": 9.657}, "sites": [["Sc", "1a", 0, 0, 0], ["Hf", "2g", 0, 0, 0.3304], ["Ru", "1d", 0.5, 0.5, 0.5], ["Ru", "2h", 0.5, 0.5, 0.1703]], "relaxed_in": "r²SCAN", "starting_structure": "a calculated one from the Alexandria database"}, "ground_state": {"method": "r²SCAN", "program": "dft", "energy_above_hull_meV_per_atom": 0, "magnetic_order": "none"}, "notes_on_the_results": {"notes": ["At Ru1, a coarser mesh of k-points changes the quadrupole coupling by 0.01 mm/s.", "At Ru2 the calculation gives a quadrupole coupling eQVzz of 0.00 mm/s, from Vzz = +0.039 along c and η = 0 (a coarser mesh of k-points changes it by 0.02 mm/s), with Vzz in 10²¹ V/m². The mesh changes the quadrupole coupling by more than its size, so it isn't given as a value.", "By Löwdin's projections, Ru1's d orbitals hold 7.44 electrons, and dxy + dx²−y² − (dxz + dyz)/2 − dz² is 0.00, with z along the axis of Vzz; Ru2's d orbitals hold 7.50 electrons, and dxy + dx²−y² − (dxz + dyz)/2 − dz² is 0.00, with z along the axis of Vzz. These counts move charge from anions to cations, so they compare only between sites with like neighbours, and to about 0.03 electron. A positive imbalance makes Vzz more positive, but uneven p orbitals, which aren't counted, often outweigh it."]}, "run_times": {"this_property": ["r²SCAN single point with electric field gradients (6 atoms, 3,888 k-points): 14 s on 16 vCPUs (AMD EPYC).", "r²SCAN single point with electric field gradients (6 atoms, 1,960 k-points): 26 s on 4 vCPUs (AMD EPYC).", "r²SCAN single point (6 atoms, 864 k-points): 15 s on 4 vCPUs (AMD EPYC).", "Together these used 6.5 vCPU-minutes."]}}